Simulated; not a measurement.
{"formula": "Mn3Sn", "space_group": "P6_3/mmc", "property": "sound speeds, the Debye temperature, and rough estimates of the thermal conductivity", "method": {"name": "Christoffel's equation for sound, starting from the crystal as relaxed in MS2", "program": "VASP 6.6.1", "in_general": "The elastic constants, from strained cells in the ground state's own method, give the speeds and the Debye temperature. Cahill's model gives the conductivity of a glass, and Slack's formula a rough one for the crystal, with no scattering calculated and the anharmonicity guessed from Poisson's ratio. In our test on 51 measured crystals, with r²SCAN's elastic constants, Slack's was typically off by a factor of 2.6, either way. The ground state's own program gives the stresses. Our own scripts fit the elastic constants to them, and apply the published formulas.", "caveats": ["Real crystals have a little extra Mn on the Sn sites. This is the ideal Mn₃Sn."]}, "structure": {"cell": {"a": 5.566, "c": 4.527}, "sites": [["Mn", "6h", 0.8364, 0.6728, 0.25], ["Sn", "2c", "1/3", "2/3", 0.25]], "relaxed_in": "MS2", "starting_structure": "a measured one from the Crystallography Open Database"}, "values": {"longitudinal_sound_speed_of_a_polycrystal_in_km/s": null, "shear_sound_speed_of_a_polycrystal_in_km/s": null, "Debye_mean_of_the_sound_speeds_in_km/s": null, "highest_sound_speed_in_any_direction_in_km/s": null, "lowest_sound_speed_in_any_direction_in_km/s": null, "acoustic_impedance_of_a_polycrystal_in_MRayl": null, "Debye_temperature_from_the_elastic_constants_in_K": null, "least_lattice_thermal_conductivity_at_300_K_by_Cahill's_model_in_W/(m_K)": null, "lattice_thermal_conductivity_at_300_K_by_Slack's_formula_in_W/(m_K)": null}, "notes_on_the_results": {"notes": ["Sound, from the elastic constants by VASP's MS2: not settled, since a strained cell's calculation failed."]}, "run_times": {"this_calculation": ["VASP, check of an input that wasn't run, unfinished, 5 runs: 1 to 2 s each on 16 vCPUs, summing to 9 s.", "VASP, check of an input that wasn't run, unfinished, 2 runs: 2 s each on 4 vCPUs (AMD EPYC).", "VASP, MS2 single point, with its SCF unconverged, 4 runs (16 atoms, spin-polarised): from 4.7 h (126 k-points, light settings) to 9.1 h (210 k-points) on 16 vCPUs (AMD EPYC), summing to 23 h.", "VASP, MS2 single point, with its SCF unconverged, 3 runs (8 atoms, 252 k-points, spin-polarised, light settings): 4.7 to 5.3 h each on 4 vCPUs, summing to 15 h.", "VASP, MS2 relaxation, 2 runs (spin-polarised): 3.1 h (8 atoms, 490 k-points, 3 steps) and 7.3 h (16 atoms, 80 k-points, 10 steps) on 16 vCPUs (Intel Xeon).", "The learned potential PET-OMat, finite-difference Hessian to precondition DFT's relaxation, 2 runs (8 atoms): 11 to 13 s each on 4 vCPUs.", "VASP, MS2 single point, 6 runs (8 atoms, spin-polarised, light settings): from 2.1 h to 4.4 h (both of those: 252 k-points) on 4 vCPUs, summing to 17 h.", "VASP, MS2 single point, 3 runs (16 atoms, spin-polarised, light settings): from 1.7 h to 4.0 h (both of those: 126 k-points) on 16 vCPUs (AMD EPYC), summing to 9.4 h.", "VASP, MS2 relaxation in a fixed cell for the elastic constants, unfinished (8 atoms, 2,704 k-points, spin-polarised): 5.0 h on 32 vCPUs (AMD EPYC).", "Together these used 979 vCPU-hours."]}}